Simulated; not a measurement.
{"formula": "Zn2Ga4Al5", "space_group": "P-1", "property": "plasma frequency and Fermi velocity", "method": {"name": "r²SCAN", "program": "The DFT code and BoltzTraP2 26.3.1", "known_error": "In our tests on 28 metals, its plasma frequencies missed the measured ones by 13% in the median and were mostly too high, most of all in the magnets Fe and FeSn, at 1.7 and 2.6 times the measured."}, "notes": ["BoltzTraP2 interpolated the bands from 14082 irreducible k-points. The sums over the Fermi surface are at 300 K, without spin–orbit coupling. The plasma frequency is Drude's, unscreened. All electrons are taken to have one mean free path λ, which isn't calculated. Correlations that make electrons heavier are left out.", "The remaining notes are on the crystal's structure and ground state.", "The crystal's structure is within 0.1 Å of space group C2/m."], "caution": "The crystal's structure or ground state is in some doubt; see the notes after the results.", "values": {"plasma_frequency_eV": 8.22, "rms_fermi_velocity_1e5_m_per_s": 11.4, "resistivity_times_mean_free_path_1e-16_ohm_m2": 8.91, "lowest_plasma_frequency_eV": 7.59, "highest_plasma_frequency_eV": 8.63, "resistivity_times_mean_free_path_along_best_axis_1e-16_ohm_m2": 8.39, "resistivity_times_mean_free_path_along_worst_axis_1e-16_ohm_m2": 10.1}, "structure": {"cell": {"a": 2.924, "b": 4.823, "c": 13.843, "alpha": 97.2, "beta": 84.34, "gamma": 107.65}, "sites": [["Zn", "2i", 0.1082, 1.022, 0.806], ["Ga", "2i", 0.3168, 0.5453, 0.9091], ["Ga", "2i", 0.3637, 0.298, 0.5614], ["Al", "1a", 0, 0, 0], ["Al", "2i", 0.1377, 0.5415, 0.2682], ["Al", "2i", 0.3842, 0.1228, 0.3607]], "relaxed_in": "r²SCAN", "starting_structure": "a calculated one from the Alexandria database"}, "ground_state": {"method": "r²SCAN", "program": "dft", "energy_above_hull_meV_per_atom": 93, "magnetic_order": "none"}, "notes_on_the_results": {"notes": ["The plasma frequency is 8.63 eV at 6° from the normal to the ac plane, 8.41 at 5° from a and 7.59 at 6° from c, with a root mean square of 8.22. On their own k-mesh, these sums have 0.33 states per eV and atom at the Fermi level.", "The resistivity times λ is 8.39 × 10⁻¹⁶ Ω m² at 16° from [110], 8.46 at 16° from [1−10] and 10.1 at 5° from c, with a harmonic mean of 8.91.", "The remaining notes are on the crystal's structure and ground state.", "The crystal's relaxation moved far from the starting structure."]}, "run_times": {"this_property": ["r²SCAN single point with band energies, 17 runs (11 atoms, 288 k-points): from 10 s (bands at 320 k-points) to 41 s (bands at 2,011 k-points) on 16 vCPUs (AMD EPYC), summing to 7.7 min.", "BoltzTraP2, band interpolation and Boltzmann transport, 3 runs (11 atoms, 8 bands): from 18 s (242 irreducible k-points) to 19 s (1,802 irreducible k-points) on 4 vCPUs (AMD EPYC), summing to 56 s.", "BoltzTraP2, band interpolation and Boltzmann transport, 2 runs (11 atoms, 8 bands): 57 s (4,969 irreducible k-points) and 13 min (14,082 irreducible k-points) on 32 vCPUs (AMD EPYC).", "Together these used 9.3 vCPU-hours."]}}